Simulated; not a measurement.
{"title": "HCl breaking the Si–Si dimer bond of (*Ge)₂(*SiCl)SiCl, on Si(100)-(2×1), with one Cl on each dimer atom", "sort": "cleavage of a dimer bond", "process": "chemical etching, by neutral molecules or atoms in a vacuum, with no ions, light or solvent", "equation": "(*Ge)₂(*SiCl)SiCl + HCl(g) → (*Ge)₂SiCl₂ + *SiHCl", "notation": "A star marks an atom that is bound to the rest of the solid, a dot a dangling bond, and (g) one molecule or atom in the gas.", "surface": "Si(100)-(2×1), with one Cl on each dimer atom. Ge took the place of two of the Si atoms that bind the reacting atom to the solid.", "molecules": ["HCl, hydrogen chloride"], "series": [{"series": "A molecule breaks one of a surface atom's bonds (the proton's relay: none; the surface: Si(100)-(2×1), with one Cl on each dimer atom; the site: 1; the bond: to *SiCl (a dimer bond); the atom's end groups: Cl; the atom's bonds to the solid: 3; the atom's replaced neighbours: 2 Ge)", "what_changes": "the etchant", "here": "HCl"}, {"series": "A molecule breaks one of a surface atom's bonds (the etchant: HCl; the proton's relay: none; the surface: Si(100)-(2×1), with one Cl on each dimer atom; the site: 1; the atom's end groups: Cl; the atom's bonds to the solid: 3; the atom's replaced neighbours: 2 Ge; the kind of bond: one to the solid)", "what_changes": "the bond", "here": "to *SiCl (a dimer bond)"}, {"series": "A molecule breaks one of a surface atom's bonds (the etchant: HCl; the proton's relay: none; the surface: Si(100)-(2×1), with one Cl on each dimer atom; the site: 1; the atom's end groups: Cl; the atom's bonds to the solid: 3; the kind of bond: one to the solid)", "what_changes": "the atom's replaced neighbours, and where an atom has unlike bonds the one that breaks", "here": "2 Ge, bond to *SiCl (a dimer bond)"}, {"series": "A molecule breaks one of a surface atom's bonds (the etchant: HCl; the proton's relay: none; the surface: Si(100)-(2×1), with one Cl on each dimer atom; the site: 1; the atom's end groups at first: Cl; the atom's replaced neighbours: 2 Ge; the kind of bond: one to the solid; the earlier steps' gas: Cl₂)", "what_changes": "the number of earlier steps on that atom, and where an atom has unlike bonds the one that breaks", "here": "0, (*Ge)₂(*SiCl)SiCl, bond to *SiCl (a dimer bond)"}, {"series": "A molecule breaks one of a surface atom's bonds (the etchant: HX; the proton's relay: none; the surface: Si(100)-(2×1), with one X on each dimer atom; the site: 1; the bond: to *SiX (a dimer bond); the atom's end groups: X; the atom's bonds to the solid: 3; the atom's replaced neighbours: 2 Ge)", "what_changes": "the halogen X", "here": "Cl"}], "method": {"slab": "The slab was cut from the bulk crystal, with 7 atomic layers and an H-capped back. The lowest 2 layers and their H are held. For this record DFT relaxed all but the 32 held atoms of the slab's 80 (Ge₂Si₅₄H₁₆Cl₈), in a periodic cell of 10.87 by 10.87 Å at 90° (1.18 nm²) that is 27.5 Å high.", "dft": "Plane-wave PAW DFT, with a cutoff of 510 eV (around which the plane waves fade out), a 2×2 mesh of k-points shifted from Γ by 0.5 and 0.5 of a step, Gaussian smearing of 0.01 eV and a dipole correction. Each gas is one molecule in a box, at the same cutoff. Structures were converged on r²SCAN+rVV10's own forces, to 0.03 eV/Å unless a doubt says otherwise, by our optimiser, in which a learned potential only chooses the next point. Each energy is then a single point with a search for lower electronic states, magnetic ones included. The values in HSE06-D3(BJ), rev-vdW-DF2, RPBE and ωB97M-V are such single points on r²SCAN+rVV10's structures, and not those methods' own minima or saddles. RPBE has no dispersion term, so can put a state that dispersion binds, as it does a large adsorbed molecule, far too high.", "search": "Paths were searched with the potential PET-MAD (PET-MAD-S 1.6, learned from r²SCAN without spin), with D3(BJ) added. From 1 choice of reacting atoms it relaxed 292 poses with the bonds half made, tried to climb from 11 of them to saddles, and drove the bonds from 30 other starts, and found 37 paths, repeats included. 3 of the lowest paths were then tried in DFT. A path, or another reaction altogether, may exist. Beside those counts, a second search from 24 new starts, with another learned potential, offered DFT two further paths.", "zero_point_terms": "They are harmonic, from the vibrations of 10 atoms at and around the reacting bonds, with all the others held.", "warnings": "The optimiser's points go through the program's interface for dynamics, which can warn of a trajectory's energy whenever the search jumps to an unrelated structure. A real change of electronic state at a given structure shows against its single point, and is then listed as a doubt."}, "known_errors": ["Where 17 saddles from the same search were set against experiments, mostly for small molecules on silicon and metals, r²SCAN+rVV10's energy from the gas was off by 0.38 eV on average (70% of their mean size), and too low in 16. Against seven measured activation energies of eliminations from silanes, halodisilanes and germanes in the gas, r²SCAN+rVV10 with zero-point terms was off by 0.18 eV on average (8%), and missed our mark on the changes between like reactions (0.28 eV off, or about 100% of their mean size). On those molecules ωB97M-V (7%) and CCSD(T) (5%) met our marks. The highest step of one atom's removal didn't predict the measured activation energies of eight whole etches of Si and SiO₂, and missed our mark. Three of those, all by halogens or their atoms, had a stage for which no path to a stable product was found, and the other five were off by 0.8 eV on average (about 80%).", "In a random 44 steps with a whole barrier, a harder search from another seed moved that by a mean 0.04 eV (3%), and lowered no highest saddle by over 0.05 eV, but in two it found only a barrier 0.3 or 0.5 eV (5 or 48%) higher. Of eight with a partial or stray path, it lowered one by 1.05 eV (75% of those barriers' mean). Of 11 with no barrier, it gave a saddle in one. ", "Energies are electronic ones, extrapolated to no smearing, with no zero-point, thermal or entropy terms and no spin–orbit coupling. They hold for this slab and coverage, and the slab's size wasn't varied for this case."], "reacting_bonds": {"mechanism_searched": "The reacting Si atom gains Cl, and the Si atom from which it parts gains H.", "where_the_product's_search_began": "directly", "bonds_to_form": ["Si49–Cl81", "Si52–H82"], "bonds_to_break": ["Cl81–H82", "Si49–Si52"]}, "outcome": "No path for this step was found, so the barrier is unknown. The search ended thus: “It reacted in another way first.” The product is the lowest that a separate search with the potential found, relaxed by DFT. That was the first search's, and a lower one was then found.", "values": [{"quantity": "barrier", "definition": "No path was found.", "eV": null}, {"quantity": "adsorption energy", "definition": "The energy of the adsorbed complex less that of the reactants apart. It's negative where the gas binds, before it reacts. Only places near the reacting sites were searched.", "eV": {"r²SCAN+rVV10": -0.15, "HSE06-D3(BJ)": -0.17, "rev-vdW-DF2": -0.14, "RPBE": 0.05, "ωB97M-V": -0.15}, "agreement": "The slab's 4 methods with dispersion agree on the sign, and span 0.03 eV, or 20% of r²SCAN+rVV10's value. RPBE, without dispersion, has the opposite sign to r²SCAN+rVV10.", "zero_point_term_to_add_eV": {"r²SCAN+rVV10": 0.02}}, {"quantity": "reaction energy", "definition": "The energy of the surface after the step less that of the reactants apart. It's negative where the step releases energy.", "eV": {"r²SCAN+rVV10": -0.13, "HSE06-D3(BJ)": -0.13, "rev-vdW-DF2": -0.07, "RPBE": 0.8, "ωB97M-V": -0.23}, "agreement": "The slab's 4 methods with dispersion agree on the sign, and span 0.16 eV, or 123% of r²SCAN+rVV10's value. RPBE, without dispersion, has the opposite sign to r²SCAN+rVV10.", "zero_point_term_to_add_eV": {"r²SCAN+rVV10": 0.07}}, {"quantity": "reaction energy to the lowest product found", "definition": "The same equation's energy, to the lowest product found, which was built from another form of it by exchanging the places of unlike groups on one or two atoms, and relaxed by DFT. No path to that product was calculated. This case's series take this value. Its route or site: directly. In it Si49 is bonded to Cl81, Cl73, Ge48 and Ge41; Si52 is bonded to H82, Cl76, Si44 and Si43; Cl81 is bonded to Si49; H82 is bonded to Si52.", "eV": {"r²SCAN+rVV10": -0.34, "HSE06-D3(BJ)": -0.32, "rev-vdW-DF2": -0.24, "RPBE": 0.7, "ωB97M-V": -0.51}, "agreement": "The slab's 4 methods with dispersion agree on the sign, and span 0.27 eV, or 79% of r²SCAN+rVV10's value. RPBE, without dispersion, has the opposite sign to r²SCAN+rVV10."}], "states": {"about": "All of these are r²SCAN+rVV10's, unless a key names another method. An atom's number is its place in the cell, and a bonded neighbour is any atom within about 1.3 times the sum of the covalent radii, which at a saddle can be a mere contact. Energies count from the surface before the step, with any arriving gas far away. Stiff vibrations are the harmonic ones above 1300 cm⁻¹, of the atoms around the reacting bonds alone. Bader's charges are left out where their basins were doubtful, and on a slab with covalent bonds between like atoms, where their signs can mislead. Löwdin's are on another scale, and are too positive by the electrons that their orbitals miss, as their mean shows. A slab's gap and edges are those of the whole thin slab at its k-points, surface states and underside included, so they aren't the material's own. Those points omit Γ, so they can overstate even the slab's gap, and serve only to compare states. Where a molecule has no bound empty level, its LUMO is a state of its box. The dipole is the whole cell's, and is positive where its positive end is on top.", "in_order": [{"state": "the surface before the step", "is": "a minimum", "lengths_Å": {"Si49–Si52": 2.41}, "bonded_neighbours_Å": {"Si49": "Cl73 2.06, Ge48 2.39, Ge41 2.39, Si52 2.41", "Si52": "Cl76 2.06, Si43 2.36, Si44 2.36, Si49 2.41"}, "loewdin_charges_e": {"Si49": 0.42, "Si52": 0.37, "mean of all atoms": 0.04}, "gap_eV": {"r²SCAN+rVV10": 1.5, "HSE06-D3(BJ)": 1.94}, "band_edges_from_the_vacuum_eV": {"r²SCAN+rVV10": {"highest_filled": -6.16, "lowest_empty": -4.66}, "HSE06-D3(BJ)": {"highest_filled": -6.49, "lowest_empty": -4.55}}, "dipole_e_Å": -0.65}, {"state": "the arriving gas", "is": "a molecule of HCl", "lengths_Å": {"Cl81–H82": 1.28}, "stiff_vibrations_per_cm": [2972], "bonded_neighbours_Å": {"Cl81": "H82 1.28", "H82": "Cl81 1.28"}, "loewdin_charges_e": {"Cl81": -0.19, "H82": 0.28, "mean of all atoms": 0.05}, "homo_lumo_gap_eV": {"r²SCAN+rVV10": 7.77, "HSE06-D3(BJ)": 8.29}}, {"state": "the adsorbed complex", "is": "a minimum off the path, the lowest that was found with the gas whole, which may lie at another site", "energy_eV": -0.15, "lengths_Å": {"Cl81–H82": 1.28, "H82–Cl75": 2.62, "H82–Cl80": 3.14}, "stiff_vibrations_per_cm": [2904], "bonded_neighbours_Å": {"Cl75": "Si51 2.07", "Cl80": "Si56 2.06", "Cl81": "H82 1.28", "H82": "Cl81 1.28"}, "loewdin_charges_e": {"Cl75": -0.2, "Cl80": -0.19, "Cl81": -0.2, "H82": 0.26, "mean of all atoms": 0.04}, "gap_eV": {"r²SCAN+rVV10": 1.5, "HSE06-D3(BJ)": 1.94}, "dipole_e_Å": -0.85}, {"state": "the surface after the step", "is": "a minimum", "energy_eV": -0.13, "lengths_Å": {"Si49–Cl81": 2.06, "Si52–H82": 1.5, "Cl81–H82": 2.53, "Si49–Si52": 3.51}, "stiff_vibrations_per_cm": [2039], "bonded_neighbours_Å": {"Si49": "Cl81 2.06, Cl73 2.07, Ge41 2.40, Ge48 2.40", "Si52": "H82 1.50, Cl76 2.04, Si43 2.33, Si44 2.33", "Cl81": "Si49 2.06", "H82": "Si52 1.50"}, "loewdin_charges_e": {"Si49": 0.69, "Si52": 0.53, "Cl81": -0.2, "H82": -0.14, "mean of all atoms": 0.04}, "gap_eV": {"r²SCAN+rVV10": 1.52, "HSE06-D3(BJ)": 1.96}, "band_edges_from_the_vacuum_eV": {"r²SCAN+rVV10": {"highest_filled": -6.15, "lowest_empty": -4.63}, "HSE06-D3(BJ)": {"highest_filled": -6.48, "lowest_empty": -4.52}}, "dipole_e_Å": -0.64}]}, "structures": {"about": "Positions in Å of the reacting groups and the atoms that hold them, with the vacuum along +z. The minima and saddles are r²SCAN+rVV10's. The slab is periodic in its plane, so two bonded atoms may be printed a cell apart.", "the surface before the step": "Ge41 4.14 6.74 13.76; Si43 4.01 1.42 13.73; Si44 6.73 4.14 13.73; Ge48 1.41 4.02 13.76; Si49 3.24 4.91 15.00; Si52 4.95 3.20 14.95; Cl73 2.77 5.38 16.94; Cl76 5.47 2.68 16.87", "the surface after the step": "Ge41 4.15 6.74 13.80; Si43 4.02 1.32 13.68; Si44 6.84 4.14 13.68; Ge48 1.42 4.01 13.80; Si49 2.76 5.39 15.23; Si52 5.23 2.93 14.85; Cl73 1.37 6.78 15.87; Cl76 5.68 2.47 16.78; Cl81 3.36 4.80 17.11; H82 4.16 3.99 14.85"}, "run_times": ["r²SCAN+rVV10 relaxation, with the learned potential PET-MAD choosing the steps, 8 runs (80 to 82 atoms): 26 to 65 s each on 16 vCPUs (AMD EPYC, Intel Xeon 6975P-C).", "r²SCAN+rVV10 single point, with a search for lower electronic states, 8 runs (80 to 82 atoms): 52 to 131 s each on 16 vCPUs (AMD EPYC, AMD EPYC 9755, Intel Xeon).", "search for the step's paths with the learned potential PET-MAD and D3(BJ), 2 runs (82 atoms): 1,940 to 2,461 s each on 16 vCPUs (AMD EPYC).", "starts for a second search with the learned potential PET-MAD and D3(BJ), 2 runs (82 atoms): 150 to 214 s each on 8 vCPUs (AMD EPYC).", "searches for saddles and their ends with a learned potential, and not DFT, 2 runs (82 atoms): 21 to 37 s each on one shared H100.", "single points on a second search's paths with the learned potential PET-MAD and D3(BJ), 2 runs (82 atoms): 19 to 28 s each on 4 vCPUs (AMD EPYC).", "r²SCAN+rVV10 relaxation of a molecule in the DFT code, with the learned potential PET-MAD choosing the steps (2 atoms): 11 s on 8 vCPUs (AMD EPYC).", "r²SCAN+rVV10 single point of a molecule in the DFT code, with a search for lower electronic states (2 atoms): 14 s on 8 vCPUs (AMD EPYC).", "r²SCAN+rVV10 search for saddles and their ends in the DFT code, with the learned potential PET-MAD choosing the steps, 2 runs (82 atoms): 1,583 to 1,607 s each on 16 vCPUs (AMD EPYC).", "search for the lowest product with the learned potential PET-MAD and D3(BJ) (82 atoms): 134 s on 16 vCPUs (AMD EPYC).", "rev-vdW-DF2 single point, with a search for lower electronic states, 5 runs (80 to 82 atoms): 39 to 103 s each on 16 vCPUs (AMD EPYC, AMD EPYC 9755, Intel Xeon).", "RPBE single point, with a search for lower electronic states, 5 runs (80 to 82 atoms): 44 to 77 s each on 16 vCPUs (AMD EPYC, AMD EPYC 9755, Intel Xeon).", "HSE06-D3(BJ) single point, with a search for lower electronic states (82 atoms): 16 s on one H100.", "ωB97M-V single point, with a search for lower electronic states (82 atoms): 36 s on one H100.", "rev-vdW-DF2 single point of a molecule in the DFT code, with a search for lower electronic states (2 atoms): 8 s on 8 vCPUs (AMD EPYC).", "RPBE single point of a molecule in the DFT code, with a search for lower electronic states (2 atoms): 5 s on 8 vCPUs (AMD EPYC).", "HSE06-D3(BJ) single point of a molecule in the DFT code, with a search for lower electronic states (2 atoms): 11 s on 8 vCPUs (AMD EPYC).", "ωB97M-V single point of a molecule in the DFT code, with a search for lower electronic states (2 atoms): 29 s on 8 vCPUs (AMD EPYC).", "HSE06-D3(BJ) single point, with a search for lower electronic states, 4 runs (80 to 82 atoms): 13 to 22 s each on one H200.", "ωB97M-V single point, with a search for lower electronic states, 4 runs (80 to 82 atoms): 32 to 34 s each on one H200.", "r²SCAN+rVV10 force constants by finite differences in the DFT code, 4 runs (80 to 82 atoms): 373 to 597 s each on 16 vCPUs (AMD EPYC, Intel Xeon).", "r²SCAN+rVV10 force constants by finite differences in the DFT code (2 atoms): 21 s on 8 vCPUs (AMD EPYC)."]}